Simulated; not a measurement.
{"formula": "Ru2CrSn", "space_group": "Fm-3m", "property": "surface energy and work function", "of": {"face": "(1 0 0)", "termination": "half a plane of Ru, with CrSn at 1.55 Å beneath it as cut"}, "method": {"name": "r²SCAN on a slab", "program": "dft", "known_error": "In our r²SCAN tests on four faces of Fe and Ni, work functions were 0.25 to 1.0 eV too low, and Fe's mean surface energy matched measurement; other magnets' are untested."}, "notes": ["Those differ slightly, which adds to the error of any difference between the runs, and can by itself fail a check.", "The slab was started in the crystal's magnetic order, and no other was tried at the face.", "The surface stress is rough: in our test on one face of a metal, it went from 0.8 to 1.9 N/m with the mesh and the thickness.", "The moments are sizes, for each element's outermost atoms, however deep those lie. Each is within a sphere whose radius is about 0.4 of its atom's shortest bond, so a change in that bond at the face changes the value by that alone.", "The cut leaves half of one plane on each side, and a face that ends in a whole plane can have very different values.", "The slab is bare and stoichiometric. A learned potential (PET-OMat) chose its cut and starting positions, from which r²SCAN relaxed it. A reconstruction may have been missed, and no other thickness was tried.", "The values leave out spin–orbit coupling.", "The remaining notes are on the crystal's structure and ground state.", "r²SCAN can give a metal moments that are too large, or that the real one lacks, and can choose the wrong order."], "values": {"surface_energy_J_per_m2": 2.75, "work_function_eV": 3.66, "tensile_surface_stress_averaged_over_directions_N_per_m": 2.2, "outer_atoms_move_out_from_slab_middle_A": {"Ru": -0.26}, "moment_within_spheres_of_topmost_atoms_μB": {"Cr": 2.55}, "their_moment_within_spheres_in_the_crystal_μB": {"Cr": 2.57}}, "structure": {"cell": {"a": 6.189}, "sites": [["Ru", "8c", 0.25, 0.25, 0.25], ["Cr", "4a", 0, 0, 0], ["Sn", "4b", 0.5, 0.5, 0.5]], "relaxed_in": "r²SCAN", "starting_structure": "a calculated one from the Materials Cloud three-dimensional crystals database, as copied in the data set Massive Atomic Diversity", "slab": {"atoms": 32, "thickness_A": 12.4, "surface_cell": {"a": 6.19, "b": 6.19, "gamma": 90.0}}}, "ground_state": {"method": "r²SCAN", "program": "dft", "energy_above_hull_meV_per_atom": 0, "magnetic_order": "antiferromagnetic"}, "notes_on_the_results": {"notes": ["The cut breaks 20.9 Ru–Cr (2.68 Å), 20.9 Ru–Ru (3.09 to 3.10 Å), 20.9 Ru–Sn (2.68 Å) and 10.4 Cr–Sn (3.10 Å) bonds per nm², for the two new faces together.", "Another cut of this face gives 2.66 J/m², as the mean of its two sides.", "The remaining notes are on the crystal's structure and ground state.", "Spin–orbit coupling takes the ground state's density of states at the Fermi level from 0.04 to 0.43 per eV per atom."]}, "run_times": {"this_property": ["The learned potential PET-OMat, first guess at the structure, which DFT may not use (16 atoms): 8 s on 4 vCPUs (Intel Xeon).", "The learned potential PET-OMat, screening and relaxations of candidate slabs, 3 runs (at most 96 atoms): from 33 s (1 face) to 2.4 min (7 faces) on 16 vCPUs (AMD EPYC), summing to 4.0 min.", "r²SCAN relaxation in a fixed cell, 3 runs (spin-polarised, cell with vacuum, 5 steps): from 1.8 min (32 atoms, 36 k-points) to 2.4 min (48 atoms, 25 k-points) on 16 vCPUs (AMD EPYC), summing to 6.5 min.", "r²SCAN single point, 8 runs (spin-polarised): from 79 s (16 atoms, 891 k-points) to 12 min (48 atoms, 56 k-points, cell with vacuum) on 16 vCPUs (AMD EPYC), summing to 34 min.", "r²SCAN relaxation in a fixed cell, with its SCF unconverged (48 atoms, 25 k-points, spin-polarised, cell with vacuum, 2 steps): 1.9 h on 16 vCPUs (AMD EPYC).", "r²SCAN relaxation in a fixed cell (48 atoms, 25 k-points, spin-polarised, cell with vacuum, 10 steps): 7.8 h on 32 vCPUs (Intel Xeon).", "r²SCAN relaxation in a fixed cell (48 atoms, 25 k-points, spin-polarised, cell with vacuum, 6 steps): 60 min on 16 vCPUs (AMD EPYC).", "Together these used 308 vCPU-hours.", "These runs were for 5 cuts of its faces together."]}}